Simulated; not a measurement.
{"formula": "SrCuAlSe3", "space_group": "P2_1/m", "property": "elastic stiffness", "method": {"name": "r²SCAN, from the stresses under strains of about 1% with the atoms relaxed, at 0 K", "program": "dft", "known_error": "In our tests of r²SCAN on semiconductors and insulators without moments, the bulk modulus was typically 6% from the measured one (167 crystals), and the shear modulus 4%, mostly too high (57)."}, "notes": ["The constants are the independent ones, in Voigt's notation, with x along a and y in the plane of a and b.", "The first three moduli are a polycrystal's, as Hill's means of Reuss's and Voigt's bounds, and they give the sound speeds and the Debye temperature. The hydrostatic bulk modulus is a single crystal's, in the limit of zero pressure. The minimum conductivity is Cahill's estimate of what vibrations alone would carry in the same solid fully disordered, at high temperature, and isn't the crystal's.", "An elastically stable crystal can still have unstable vibrations.", "The remaining notes are on the crystal's structure and ground state.", "r²SCAN puts Cu's and Ag's filled d levels too high, so such a compound's gap is typically 0.6 to 1.1 eV too narrow, and can close."], "values": {"bulk_modulus_GPa": 55.2, "shear_modulus_GPa": 31.4, "young_modulus_GPa": 79.2, "poisson_ratio": 0.26, "elastically_stable": true, "elastic_constants_GPa": {"C11": 69.8, "C12": 28.4, "C13": 43.9, "C22": 114, "C23": 36.2, "C33": 110, "C44": 34.7, "C55": 34.0, "C66": 33.0, "C15": -4.7, "C25": 2.2, "C35": 8.3, "C46": 1.6}, "density_g_per_cm3": 5.16, "hydrostatic_bulk_modulus_GPa": 53.6, "bulk_modulus_bounds_GPa": [53.6, 56.7], "shear_modulus_bounds_GPa": [30.1, 32.7], "universal_anisotropy_index": 0.48, "bulk_over_shear_modulus": 1.76, "young_moduli_along_x_y_z_GPa": [48.4, 98.3, 75.4], "linear_compressibilities_along_x_y_z_per_TPa": [10.1, 5.18, 3.33], "longitudinal_sound_speed_km_per_s": 4.34, "transverse_sound_speed_km_per_s": 2.47, "mean_sound_speed_km_per_s": 2.74, "debye_temperature_K": 290, "minimum_lattice_thermal_conductivity_W_per_m_K": 0.65}, "structure": {"cell": {"a": 8.087, "b": 3.926, "c": 8.738, "beta": 105.47}, "sites": [["Sr", "2e", 0.1955, 0.25, 0.2542], ["Cu", "2e", 0.0667, 0.25, 0.5783], ["Al", "2e", 0.6674, 0.25, 0.1502], ["Se", "2e", 0.1213, 0.25, 0.8678], ["Se", "2e", 0.5529, 0.25, 0.8529], ["Se", "2e", 0.7532, 0.25, 0.4527]], "relaxed_in": "r²SCAN", "starting_structure": "a calculated one from the Open Quantum Materials Database"}, "ground_state": {"method": "r²SCAN", "program": "dft", "energy_above_hull_meV_per_atom": 95, "magnetic_order": "none"}, "run_times": {"this_property": ["r²SCAN relaxation in a fixed cell for the elastic constants, 9 runs (12 atoms, 72 k-points): from 14 s (4 steps) to 26 s (5 steps) on 16 vCPUs, summing to 2.8 min."]}}